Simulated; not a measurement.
{"formula": "TlAsS2", "space_group": "P2_1/c", "property": "the gap in a hybrid made for molecules, with unscreened exchange at long range", "method": {"name": "a long-range corrected hybrid, starting from the crystal as relaxed in r²SCAN+rVV10", "program": "dft", "settings": {"hybrid": "CAM-B3LYP"}, "run_in": "CAM-B3LYP", "as_run": ["The DFT code calculated the crystal as relaxed in r²SCAN+rVV10, with no atom moved, in CAM-B3LYP, which has 19% exact exchange at short range and 65% at long range, with parameters fitted to molecules."], "in_general": "CAM-B3LYP (Yanai et al., 2004) and LC-ωPBE (Vydrov and Scuseria, 2006) lack a crystal's screening. Spin–orbit coupling and zero-point motion are left out. Allowing for those, in our tests CAM-B3LYP's gaps were 1 to 3 eV too wide in semiconductors and main-group oxides, and LC-ωPBE's 4 to 5, reaching 5 and 7 with partly filled d shells. CAM-B3LYP was within about 1 eV in alkali halides and alkaline-earth fluorides. The DFT code gives the levels and the moments. Our own scripts find the band edges, taking levels between the k-mesh's points from a like hybrid of shorter range.", "caveats": ["Spin–orbit coupling, which is left out, may narrow this gap. In our tests on 202 insulators with thallium, pooled over methods from PBE and r²SCAN to hybrids and G₀W₀, it took 0.15 eV off the gap in the median, and up to 1.0."]}, "notes": ["The DFT code calculated the crystal as relaxed in r²SCAN+rVV10, with no atom moved, in CAM-B3LYP, which has 19% exact exchange at short range and 65% at long range, with parameters fitted to molecules."], "values": {"band_gap_by_CAM-B3LYP_in_eV": 4.77}, "structure": {"cell": {"a": 6.097, "b": 11.36, "c": 12.3, "beta": 104.65}, "sites": [["Tl", "4e", 0.165, 0.1864, 0.0539], ["Tl", "4e", 0.2677, 0.5572, 0.8992], ["As", "4e", 0.2244, 0.6648, 0.1941], ["As", "4e", 0.4635, 0.0886, 0.8632], ["S", "4e", 0.1874, 0.5577, 0.6497], ["S", "4e", 0.2679, 0.0388, 0.681], ["S", "4e", 0.2788, 0.6851, 0.3754], ["S", "4e", 0.421, 0.2109, 0.3319]], "relaxed_in": "r²SCAN+rVV10", "starting_structure": "a measured one from the Crystallography Open Database"}, "notes_on_the_results": {"notes": ["Band gap (CAM-B3LYP): 4.77 eV, indirect, from a point near k = (0.42, 0.04, −0.42) to Γ. The least direct gap is 4.98 eV, at a point near k = (0.43, 0.02, 0.16). Spin–orbit coupling, which is left out, may narrow this gap. In our tests on 202 insulators with thallium, pooled over methods from PBE and r²SCAN to hybrids and G₀W₀, it took 0.15 eV off the gap in the median, and up to 1.0. r²SCAN+rVV10's own gap is 1.74 eV, and its least direct gap is 1.91 eV. Here k is in the reciprocal axes of the conventional cell."]}, "run_times": {"this_calculation": ["CAM-B3LYP single point (32 atoms, 12 k-points): 5.9 min on 32 vCPUs (AMD EPYC).", "The DFT code, double-range-separated hybrid single point with band energies (32 atoms, 12 k-points, bands at 10 k-points): 8.2 min on 32 vCPUs (AMD EPYC).", "Together these used 7.5 vCPU-hours."]}}